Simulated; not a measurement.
{"formula": "RbKMg2Sb2", "space_group": "P4mm", "property": "relaxed structure and formation energy", "method": {"name": "r²SCAN+rVV10", "program": "dft"}, "notes": ["A learned potential took the relaxation's first steps, and DFT finished it. No distortion of lower symmetry was looked for, except any that an order of spins or orbitals brings, so the crystal may be unstable against one.", "The values with spin–orbit coupling rest on a further run, with no atom moved. All the others leave it out.", "The hull is built from a list of measured and predicted phases of these elements, in the same method. Most of those were relaxed by a learned potential and then loosely by DFT, which in a few left the potential's cell as it was.", "A label such as Sb1 counts that element's sites, in the structure's order.", "The formation energy is relative to bcc Rb, bcc K, hcp Mg and rhombohedral Sb.", "Our list of phases has no other structure of this formula, so none was compared.", "The gap in r²SCAN+rVV10 is typically 20 to 30% too narrow, by our tests.", "With spin–orbit coupling a gap in r²SCAN+rVV10 is usually too narrow, so it needn't be nearer the real one than the gap without."], "structure": {"cell": {"a": 4.833, "c": 8.353}, "sites": [["Rb", "1a", 0, 0, 0], ["K", "1b", 0.5, 0.5, 0.2944], ["Mg", "2c", 0.5, 0, 0.6414], ["Sb", "1a", 0, 0, 0.4455], ["Sb", "1b", 0.5, 0.5, 0.8361]], "relaxed_in": "r²SCAN+rVV10", "before_relaxation": {"source": "a calculated one from the Open Quantum Materials Database", "space_group": "P4mm", "cell": {"a": 4.872, "c": 8.518}, "sites": [["Rb", "1a", 0, 0, 0], ["K", "1b", 0.5, 0.5, 0.3022], ["Mg", "2c", 0.5, 0, 0.6425], ["Sb", "1a", 0, 0, 0.4467], ["Sb", "1b", 0.5, 0.5, 0.8367]]}}, "values": {"formation_energy_eV_per_atom": -0.735, "energy_above_hull_meV_per_atom": 3, "cohesive_energy_eV_per_atom": 2.56, "band_gap_eV": 1.6, "gap_is_direct": false, "least_direct_gap_eV": 1.64, "density_g_per_cm3": 3.55, "volume_Å3_per_atom": 32.52, "magnetic_order": "none", "formation_energy_with_spin_orbit_eV_per_atom": -0.735, "band_gap_with_spin_orbit_eV": 1.4, "least_direct_gap_with_spin_orbit_eV": 1.45, "dimensions_of_bonding": 3, "is_polar": true, "nearest_neighbours_Å": {"Mg–Sb": 2.91, "K–Sb": 3.64, "Rb–Sb": 3.68}, "neighbours": {"Rb": "5 Sb (4 at 3.68 and 1 at 3.72 Å), 4 Mg at 3.85 Å and 4 K at 4.21 Å", "K": "5 Sb (4 at 3.64 and 1 at 3.83 Å), 4 Mg at 3.77 Å and 4 Rb at 4.21 Å [1 more Sb at 4.52 Å]", "Mg": "4 Sb (2 at 2.91 and 2 at 2.92 Å), 4 Mg at 3.42 Å, 2 K at 3.77 Å and 2 Rb at 3.85 Å", "Sb1": "4 Mg at 2.92 Å, 4 K at 3.64 Å and 1 Rb at 3.72 Å", "Sb2": "4 Mg at 2.91 Å, 4 Rb at 3.68 Å and 1 K at 3.83 Å [1 more K at 4.52 Å]"}, "lowest_mixture_of_other_formulas": [{"formula": "KMgSb", "space_group": "P4/nmm", "share_of_atoms": 0.5, "formation_energy_eV_per_atom": -0.742, "structure_is_from": "the Materials Project"}, {"formula": "RbMgSb", "space_group": "P4/nmm", "share_of_atoms": 0.5, "formation_energy_eV_per_atom": -0.735, "structure_is_by_analogy": true}], "energy_above_that_mixture_meV_per_atom": 3}, "notes_on_the_results": {"notes": ["No moments survive from a start with parallel spins.", "The band gap is indirect, from Z to Γ. The least direct gap lies at Γ."], "on_the_method": {"known_error": "On compounds with a large volume per atom in our tests, it missed measured formation enthalpies by 0.06 eV per atom and volumes by 1.7% on average. Its competing phases and elements may have used any of our builds. Put on one zero, their energies agreed within 0.13 meV per atom in nine of ten, but about one magnetic run in fifty ended in another state."}}, "run_times": {"relaxation_and_ground_state": ["The learned potential PET-MAD, first guess at the structure, which DFT may not use (6 atoms): 15 s on 4 vCPUs (Intel Xeon).", "r²SCAN+rVV10 single point, 3 runs (6 atoms): from 4 s (36 k-points) to 11 s (75 k-points, spin-polarised) on 4 vCPUs, summing to 23 s.", "r²SCAN+rVV10 relaxation (6 atoms, 75 k-points, 5 steps): 10 s on 4 vCPUs (AMD EPYC).", "r²SCAN+rVV10 single point with band energies, 2 runs (6 atoms, 75 k-points): 7 s (bands at 19 k-points) and 11 s (bands at 59 k-points) on 4 vCPUs (AMD EPYC).", "r²SCAN+rVV10+SOC single point with band energies (6 atoms, 36 k-points, bands at 12 k-points): 10 s on 4 vCPUs (AMD EPYC).", "r²SCAN+rVV10+SOC single point with band energies (6 atoms, 36 k-points, with a search for the band edges over many further k-points): 5 s on 16 vCPUs (AMD EPYC).", "Together these used 6.4 vCPU-minutes."]}}